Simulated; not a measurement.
{"formula": "Na2ZnSi2O6", "space_group": "Fdd2", "property": "Seebeck coefficient against doping and temperature", "of": {"carriers": "holes"}, "method": {"name": "Boltzmann equation at a constant relaxation time, on HSE06's bands with spin–orbit coupling, as our own script fitted them to its levels and r²SCAN's", "program": "The DFT code and BoltzTraP2 26.3.1", "known_error": "In our only tests with gaps over 1 eV in r²SCAN, on three oxides and TiCoSb, whose gaps reach 2.2 eV, it fell short of all 14 measured coefficients, typically by a third. Our checks add no k-points between the lines that a note describes, so a value can occasionally be off by several times what they show, above all where many bands cross near an edge, as in a supercell."}, "notes": ["Each mass is that of one parabolic band with as many holes and the same conductivity or Seebeck coefficient.", "The values without an axis are for grains of all orientations side by side.", "While one sign of carrier conducts, the coefficient depends on how the relaxation time changes with energy, and not on its length. The second set of values has scattering in proportion to the density of states, which in doped crystals missed measurements by more, nearly always falling short, and sometimes had the wrong sign.", "Doping only moves the Fermi level in the static crystal's bands, which is crude at 10²¹ per cm³. Phonon drag and polarons are left out, and whether the crystal can be so doped or so heated isn't calculated.", "The remaining notes are on the crystal's structure and ground state.", "The gap in r²SCAN is typically 20 to 30% too narrow, by our tests."], "caution": "Some of these results are doubtful; see the notes after them.", "structure": {"cell": {"a": 7.11, "b": 21.394, "c": 7.393}, "sites": [["Na", "16b", 0.0178, 0.1726, 0], ["Zn", "8a", 0, 0, 0.0242], ["Si", "16b", 0.0357, 0.1668, 0.548], ["O", "16b", 0.0275, 0.2677, 0.1326], ["O", "16b", 0.0473, 0.4216, 0.6524], ["O", "16b", 0.0963, 0.1184, 0.7143]], "relaxed_in": "r²SCAN", "starting_structure": "a measured one from the Crystallography Open Database"}, "values": {"net_doping_per_cm3": [1e+18, 1e+19, 1e+20, 1e+21], "seebeck_coefficient_microvolt_per_K": {"300 K": [820, 622, 424, 227], "600 K": [872, 673, 475, 276], "900 K": [894, 695, 497, 297]}, "seebeck_coefficient_with_scattering_by_density_of_states_microvolt_per_K": {"300 K": [782, 584, 387, 202], "600 K": [879, 681, 482, 287], "900 K": [915, 717, 519, 321]}, "seebeck_coefficient_by_axis_microvolt_per_K": {"a": {"300 K": [824, 626, 428, 231], "600 K": [872, 673, 475, 276], "900 K": [894, 695, 497, 297]}, "b": {"300 K": [797, 598, 400, 201], "600 K": [841, 643, 444, 245], "900 K": [867, 668, 470, 270]}, "c": {"300 K": [845, 647, 449, 254], "600 K": [897, 699, 500, 302], "900 K": [911, 713, 514, 315]}}, "conductivity_over_relaxation_time_1e18_per_ohm_m_s": {"300 K": [0.002, 0.02, 0.2, 1.8], "600 K": [0.0013, 0.013, 0.13, 1.3], "900 K": [0.0011, 0.011, 0.11, 1.0]}, "conductivity_over_relaxation_time_by_axis_1e18_per_ohm_m_s": {"a": {"300 K": [0.0026, 0.026, 0.26, 2.4], "600 K": [0.0018, 0.018, 0.18, 1.7], "900 K": [0.0014, 0.014, 0.14, 1.4]}, "b": {"300 K": [0.0019, 0.019, 0.19, 1.7], "600 K": [0.001, 0.01, 0.1, 0.97], "900 K": [0.00073, 0.0073, 0.072, 0.69]}, "c": {"300 K": [0.0014, 0.014, 0.14, 1.4], "600 K": [0.0012, 0.012, 0.12, 1.2], "900 K": [0.0011, 0.011, 0.11, 1.1]}}, "fermi_level_below_the_valence_band_top_eV": {"300 K": [-0.19, -0.13, -0.07, -0.01], "600 K": [-0.44, -0.32, -0.2, -0.07], "900 K": [-0.69, -0.51, -0.33, -0.15]}, "conductivity_mass_in_electron_masses": {"300 K": [14, 14, 14, 15], "600 K": [21, 21, 21, 22], "900 K": [26, 26, 26, 27]}, "seebeck_mass_in_electron_masses": {"300 K": [13, 13, 13, 12], "600 K": [9.3, 9.3, 9.3, 9.0], "900 K": [7.4, 7.4, 7.4, 7.2]}, "highest_power_factor_over_relaxation_time_1e10_W_per_m_K2_s": {"300 K": 9.5, "600 K": 9.8, "900 K": 9.2}, "doping_at_that_power_factor_per_cm3": {"300 K": 1e+21, "600 K": 1e+21, "900 K": 1e+21}, "seebeck_coefficient_at_that_power_factor_microvolt_per_K": {"300 K": 227, "600 K": 276, "900 K": 297}, "gap_of_these_bands_eV": 5.88}, "ground_state": {"method": "r²SCAN", "program": "dft", "energy_above_hull_meV_per_atom": 0, "magnetic_order": "none"}, "notes_on_the_results": {"notes": ["The holes are so heavy that they may hop rather than move in bands, which the calculation assumes.", "The bands are r²SCAN's, corrected by a fit to HSE06's own levels at 39 k-points. Near the edges the fit misses a point that is left out of it by about 5 meV, on average.", "The bands have a gap of 5.88 eV, against a gap of 4.60 eV in r²SCAN with spin–orbit coupling.", "Within 0.3 eV of their top, the valence bands have maxima at the zone-boundary point k = (1, 0, 0) (one valley, shared by 3 bands of one spin), at the zone-boundary point k = (0, 1, 0) (one valley, shared by 2 bands, 0.02 eV lower), at the zone-boundary point k = (1, 0, 0) (one valley, in one spin–orbit branch, 0.04 eV lower) and at the zone-boundary point k = (0, 0, 1) (one valley, shared by 2 bands, 0.07 eV lower). Here k is in the reciprocal axes of the conventional cell. Valleys with a barrier of under 15 meV between them count as one. Where the coupling parts the spins, a valley that is named for a point may lie beside it. Where two bands cross, the interpolation can make the crossing look like a valley.", "The sums count the calculated bands' states within 1.2 eV of the band edges, with BoltzTraP2's limit on the Fermi function's argument (fd._FD_XMAX) set to 60. For the second set, our script finds the mean squared velocity at each energy in bins of 0.005 meV, on up to eight randomly shifted k-meshes.", "BoltzTraP2 interpolated the bands from 247 k-points that symmetry leaves distinct, and misses further points near the edges by about 1 meV. The crystal's lattice planes lie up to 10.7 Å apart, so each k-point near a band edge was put on a line of 12 across the zone, at right angles to those planes. As a check, the sums were repeated with lines of half as many, and with a Fourier series that is smoother from one line to the next, each time with other random shifts. That changes the given tables of Seebeck coefficients and conductivities by 5% or less, with a coefficient's size taken as at least 86 μV/K and at most 500.", "The highest power factor is sought among the dopings of 10¹⁷ to 10²¹ per cm³ that give the coefficient the carriers' own sign, and leave the Fermi level within 0.5 eV of the gap. At 300, 600 and 900 K it is still rising at one of those limits."]}, "run_times": {"this_property": ["r²SCAN+SOC single point with band energies, 5 runs (22 atoms, 48 k-points): from 19 s (bands at 9 k-points) to 56 s (bands at 72 k-points) on 16 vCPUs (AMD EPYC), summing to 2.6 min.", "Gaussian-process model of a hybrid's correction to the bands, 3 runs: 1 to 2 s each on 4 vCPUs (AMD EPYC), summing to 4 s.", "HSE06+SOC single point with band energies, 4 runs (22 atoms, 25 k-points, light settings): from 98 s (bands at 6 k-points) to 1.9 min (bands at 9 k-points) on 32 vCPUs (AMD EPYC), summing to 7.1 min.", "r²SCAN+SOC single point with band energies, 2 runs (22 atoms, 48 k-points): 2.1 min (bands at 75 k-points) and 3.2 min (bands at 76 k-points) on 16 vCPUs (Intel Xeon).", "BoltzTraP2, band interpolation and Boltzmann transport, 3 runs (22 atoms, 30 bands): from 33 s (247 irreducible k-points) to 41 s (169 irreducible k-points) on 4 vCPUs (AMD EPYC), summing to 1.9 min.", "BoltzTraP2, band interpolation and search for valleys (22 atoms, 30 bands, 102 irreducible k-points): 4 s on 4 vCPUs (AMD EPYC).", "Together these used 6.0 vCPU-hours."]}}